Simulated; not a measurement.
{"formula": "Na4LaCe3S8", "space_group": "R-3m", "property": "relaxed structure and formation energy", "method": {"name": "r²SCAN", "program": "dft", "known_error": "On compounds other than oxides and halides in our tests, it missed measured formation enthalpies by 0.06 eV per atom and volumes by 1.6% on average. Its competing phases and elements may have used any of our builds. Put on one zero, their energies agreed within 0.13 meV per atom in nine of ten, but about one magnetic run in fifty ended in another state."}, "notes": ["A learned potential took the relaxation's first steps, and DFT finished it. No distortion of lower symmetry was looked for, except any that an order of spins or orbitals brings, so the crystal may be unstable against one.", "The hull is built from a list of measured and predicted phases of these elements, in the same method. Most of those were relaxed by a learned potential and then loosely by DFT, which in a few left the potential's cell as it was.", "A label such as Na1 counts that element's sites, in the structure's order.", "The formation energy is relative to bcc Na, double hcp La, fcc Ce and orthorhombic S₈.", "Our list of phases has no other structure of this formula, so none was compared.", "r²SCAN leaves the 4f electron of trivalent Ce at the Fermi level, which can make an insulator a metal. A partly filled 4f shell has several states in r²SCAN, and a calculation can end in one that is up to 0.1 eV per atom above the lowest.", "r²SCAN can choose the wrong magnetic order, or give one to a crystal that really has none.", "The moment on Ce is the spin alone, without the orbital moment, which opposes the spin and is usually larger."], "caution": "Some of these results are doubtful; see the notes after them.", "values": {"formation_energy_eV_per_atom": -2.103, "energy_above_hull_meV_per_atom": 0, "cohesive_energy_eV_per_atom": 4.84, "band_gap_eV": 0.91, "density_g_per_cm3": 3.76, "volume_Å3_per_atom": 25.07, "magnetic_order": "ferrimagnetic", "kind_of_order_is_decided_in_this_method": false, "net_moment_μB_per_formula_unit": 1.0, "dimensions_of_bonding": 3, "is_polar": false, "nearest_neighbours_Å": {"Ce–S": 2.87, "La–S": 2.89, "Na–S": 2.97}, "neighbours": {"Na1": "6 S at 2.97 Å [NaS₆ octahedron]", "Na2": "6 S at 2.99 Å [NaS₆ octahedron]", "La": "6 S at 2.89 Å [LaS₆ octahedron, angles 86 to 94°]", "Ce": "6 S at 2.87 Å [CeS₆ octahedron, angles 86 to 94°]", "S1": "3 Ce at 2.87 Å and 3 Na at 2.99 Å", "S2": "2 Ce at 2.87 Å, 1 La at 2.89 Å and 3 Na (1 at 2.97 and 2 at 2.99 Å)"}, "lowest_mixture_of_other_formulas": [{"formula": "NaCeS2", "space_group": "R-3m", "share_of_atoms": 0.75, "formation_energy_eV_per_atom": -2.094, "structure_is_from": "the Materials Project"}, {"formula": "NaLaS2", "space_group": "R-3m", "share_of_atoms": 0.25, "formation_energy_eV_per_atom": -2.131, "structure_is_from": "the Materials Project"}], "energy_above_that_mixture_meV_per_atom": 0}, "structure": {"cell": {"a": 8.368, "c": 19.845}, "sites": [["Na", "3a", 0, 0, 0], ["Na", "9e", 0.5, 0, 0], ["La", "3b", 0, 0, 0.5], ["Ce", "9d", 0.5, 0, 0.5], ["S", "6c", 0, 0, 0.2449], ["S", "18h", 0.1654, 0.8346, 0.0881]], "relaxed_in": "r²SCAN", "before_relaxation": {"source": "a calculated one from the Alexandria database", "space_group": "R-3m", "cell": {"a": 8.33, "c": 19.966}, "sites": [["Na", "3a", 0, 0, 0], ["Na", "9e", 0.5, 0, 0], ["La", "3b", 0, 0, 0.5], ["Ce", "9d", 0.5, 0, 0.5], ["S", "6c", 0, 0, 0.2439], ["S", "18h", 0.1647, 0.8353, 0.0889]]}}, "notes_on_the_results": {"notes": ["Through its 6 S, Na1 shares edges with 6 Na and 6 Ce, and corners with 6 La. Through its 6 S, Na2 shares edges with 6 Na, 2 La and 4 Ce, and corners with 6 Ce. Through its 6 S, La shares edges with 6 Na and 6 Ce, and corners with 6 Na. Through its 6 S, Ce shares edges with 6 Na, 2 La and 4 Ce, and corners with 6 Na.", "The magnetic order is undecided, since the lowest states are too close to rank with confidence.", "The magnetic order is in doubt, since the runs that ranked the orders may have filled the orbitals differently.", "Whether the band gap is direct is left open, since the calculated cell is nearly 4 copies of a smaller one, whose bands it folds together.", "Beside the open 4f shell of trivalent Ce, the gap in r²SCAN usually opens at the 4f levels, and one of this size was typically a third of HSE06's in our tests."]}, "run_times": {"relaxation_and_ground_state": ["The learned potential PET-MAD, first guess at the structure, which DFT may not use (16 atoms): 10 s on 4 vCPUs (Intel Xeon).", "r²SCAN single point, 2 runs (16 atoms, 3×3×3 k-mesh): 9 s (light settings) and 19 s (spin-polarised) on 4 vCPUs (Intel Xeon).", "r²SCAN single point, 4 runs (32 atoms, spin-polarised): from 12 s (25 k-points, light settings) to 1.9 min (64 k-points) on 16 vCPUs (Intel Xeon), summing to 3.1 min.", "r²SCAN relaxation (16 atoms, 4×4×4 k-mesh, spin-polarised, 6 steps): 82 s on 16 vCPUs (AMD EPYC).", "r²SCAN single point, 5 runs (spin-polarised): from 31 s (32 atoms, 25 k-points, light settings) to 4.7 min (32 atoms, 32 k-points, light settings) on 16 vCPUs, summing to 11 min.", "r²SCAN single point, 4 runs (16 atoms, spin-polarised, light settings): from 57 s (3×3×3 k-mesh) to 3.2 min (4×4×4 k-mesh) on 4 vCPUs (Intel Xeon), summing to 9.0 min.", "r²SCAN single point with band energies, 2 runs (16 atoms, 128 k-points, spin-polarised): 97 s (bands at 46 k-points) and 2.7 min (bands at 134 k-points) on 16 vCPUs (Intel Xeon).", "Together these used 5.9 vCPU-hours."]}}